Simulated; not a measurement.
{"formula": "Ni5Ge3", "space_group": "Cmmm", "property": "orbital make-up of the electronic states", "method": {"name": "r²SCAN, with Löwdin's projections of the states", "program": "our DFT code", "known_error": "In our tests on 61 crystals, our DFT code and VASP agreed within 0.05 eV on a centre and 1 point on a share nine times in ten, but another choice of orbitals often changes a share by 10 to 60% of itself, and typically moves a centre by 0.1 eV, or by 0.3 for an early metal's d and 0.7 for a metal's p."}, "notes": ["Our DFT code projects the states on free atoms' orbitals, made orthogonal by Löwdin's method, and our own script averages over energy, so counts and shares are approximate.", "A shell's centre is the mean energy of the middle 80% of its filled states, over all its element's atoms, and its marks are the means around their 10% and 90% points. Its count includes its share of the bonds, so a formally empty shell has one too.", "Energies are from the Fermi level, and states are counted down to −12 eV, or −17 for Ge 4s and Ge 4p. A shell may have gaps between its marks, so its centre is a mean and needn't be a level. Weight in a distant band can pull a mark far out, and the centre too.", "Densities of states are of both spins, and are converged to about 5%, except beside narrow peaks and in dips. Those at the Fermi level are averaged over about 0.1 eV, so beside a steep edge they take in its tail.", "The rest of the states lies in shells that aren't named, such as most elements' outer s, or in no orbital, as between the atoms. Most metals' empty p shells aren't projected on, so their neighbours' counts and shares take in part of that weight."], "structure": {"cell": {"a": 6.434, "b": 7.674, "c": 3.803}, "sites": [["Ni", "2a", 0, 0, 0], ["Ni", "4e", 0.25, 0.25, 0], ["Ni", "4h", 0.2972, 0, 0.5], ["Ge", "2b", 0.5, 0, 0], ["Ge", "4j", 0, 0.2008, 0.5]], "relaxed_in": "r²SCAN", "starting_structure": "a calculated one from the Alexandria database"}, "values": {"filled_shells": {"Ni 3d": {"electrons_per_atom": 8.9, "centre_eV": -2.25, "lower_mark_eV": -4.2, "upper_mark_eV": -0.9}, "Ge 4s": {"electrons_per_atom": 1.5, "centre_eV": -10.0, "lower_mark_eV": -12.4, "upper_mark_eV": -4.8}, "Ge 4p": {"electrons_per_atom": 3.0, "centre_eV": -4.94, "lower_mark_eV": -8.7, "upper_mark_eV": -1.8}}, "states_at_the_fermi_level_per_eV_per_atom": 0.45, "mean_states_per_eV_per_atom_in_ranges_from_the_fermi_level": {"−1.5 to 0 eV": 1.11, "−0.3 to 0 eV": 0.57, "0 to 0.3 eV": 0.45, "0 to 1.5 eV": 0.39}, "shares_at_the_fermi_level_percent": {"Ni 3d": 70, "Ge 4p": 20, "Ge 4s": 5, "the rest": 5}, "states_at_the_fermi_level_per_eV_per_atom_of_its_element": {"Ni 3d": 0.5, "Ge 4s": 0.06, "Ge 4p": 0.24}}, "ground_state": {"method": "r²SCAN", "program": "our DFT code", "energy_above_hull_meV_per_atom": 92, "magnetic_order": "none"}, "notes_on_the_results": {"notes": ["Within 1.5 eV of the Fermi level the density of states, per eV and atom and averaged over about 0.1 eV, is highest (2.49) at −1.40 eV. It stays above half of that from −2.18 to −1.12 eV, which reaches beyond those 1.5 eV. Within 1.5 eV of the Fermi level it is lowest (0.34) at +1.05 eV.", "The remaining notes are on the crystal's structure and ground state.", "The crystal lies 92 meV per atom above another structure of this formula, one from the Materials Project in space group C2/c."]}, "run_times": {"this_property": ["Our DFT code, r²SCAN single point with density of states (8 atoms, 441 k-points, 2,873-point k-mesh for the density of states): 18 s on 16 vCPUs (AMD EPYC)."]}}